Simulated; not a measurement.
{"subject": "Diffusion of one Co adatom on Co(0001) under 1.5% of biaxial tension", "series": ["Adatoms on Co(0001) under 1.5% of biaxial tension, in which the adatom changes", "Co adatoms on Co(0001), under strain, in which the biaxial strain changes"], "substrate": "The cell has Co₆₄ and one adatom, in 10.21 × 10.21 Å at 60°, and is 22.0 Å high. It was cut from the hcp crystal (a = 2.516 Å in RPBE, and r²SCAN+rVV10's c/a of 1.626), with close-packed rows along x, and its lowest 32 atoms are held. In RPBE the slab's moments of over 0.3 μB are all parallel. The clean slab was relaxed in each semilocal method, also from one random shake, which found nothing lower by over 0.02 eV. No other reconstruction was tried, whatever the real face does.", "method": {"RPBE": "Plane-wave PAW in the DFT code, with a cutoff of 420 eV (the middle of a smooth one), 3 × 3 k-points centred on Γ, Gaussian smearing of 0.15 eV extrapolated to zero, and a dipole correction. Spin is collinear, with a free moment. Each site and saddle is converged to 0.03 eV/Å on DFT's own forces, and each saddle's DFT curvature along its path is negative or nearly zero, unless a doubt says otherwise. Forces had an SCF tolerance of 1e-6 eV an atom, which is looser than the default. Each energy had the default, and the program's search for lower electronic states. In a magnetic slab that search keeps the order of the slab's moments.", "r²SCAN+rVV10": "Converged in the same way at its own lattice constant (-2.1%), with a cutoff of 510 eV. RPBE's points didn't give its barriers, so it had a search of its own, from those paths.", "search": "The learned potential PET-OMat-S v1.0.0, corrected to this case's 12 RPBE points, proposed the structures. From 6 unlike places it found 2 sites and traced 2 paths between sites, and 4 exchanges with one surface atom, of which DFT followed the lowest if it came within about 0.6 eV of the hops. Every energy here is DFT's, but which sites a saddle joins, and the stability of each point in other directions, rest on that corrected potential.", "left_out": "The energies have no zero-point or thermal part, and no spin–orbit coupling. The cell is neutral, and the surface has no defects but those named."}, "known_errors": ["No measurement on a strained, capped, alloyed or partly covered metal was compared. Against 87 measured barriers on flat faces, mostly of metals, r²SCAN+rVV10's median error is 26% (0.08 eV), more often too high than too low, which misses our mark of 20%. Between cases that share an adatom or a substrate and differ by over 0.1 eV, it has the right order in 169 of 186 pairs, with a mean error of 47% of the mean difference. The measurements have errors too, and those of different laboratories sometimes differ severalfold. On the 67 that all three have, the median errors are 25% in r²SCAN+rVV10, 26% in PBEsol and 19% in RPBE.", "Against 26 measured adsorption energies of metal atoms, nearly all on metals, r²SCAN+rVV10's median error is 26% (0.53 eV; always guessing the measured median gives 15%), and it binds too strongly in 21. That misses our mark of 10%.", "A harder search from other starts, begun on another potential, was made for 24 random cases of this sort. It changed none of 31 barriers by over 0.03 eV, and 2 more had a value in only one of the searches. Rearranged structures are only met by chance, and it met one over 0.1 eV below the usual search's lowest in 1 of those cases. In one its lowest site was 1.6 eV (20%) higher.", "In 15 random cases on flat metals, two more layers with a finer k-mesh and more vacuum changed barriers by a mean of 0.01 eV (2% of their mean size) and at most 0.03 eV, and adsorption energies by a mean of 0.04 eV (1% or less of their mean size) and at most 0.14 eV. In 1 case the larger cell gave no barrier. In one more the two cells' lowest sites were unlike structures, 2.8 eV apart.", "In 11 random cases on flat metals, a wider cell changed barriers by a mean of 0.01 eV (3% of their mean size) and at most 0.07 eV, and adsorption energies by a mean of 0.04 eV (1% of their mean size) and at most 0.11 eV. In one more the two cells' lowest sites were unlike structures, 1.1 eV apart."], "meanings": "An adsorption energy is from the clean slab and the free atom, and is negative where the atom binds. A barrier for hopping is the highest saddle on the lowest route that was found from the adatom's lowest site to a copy of it, less that site's energy. A structure counts as rearranged, and not as a site, if an atom of the slab has left its place, or if the adatom lies over 2 Å below where it would touch the slab from above (by covalent radii).", "energies_eV": {"barrier for hopping, in the easiest direction": {"RPBE": 0.135, "r²SCAN+rVV10": 0.068}, "adsorption energy": {"RPBE": -3.396, "r²SCAN+rVV10": -3.979}}, "rates_per_second": {"about": "At 25, 100, 250 and 400 °C, for crossing one copy of that saddle from the site that its barrier counts from, by transition-state theory with no tunnelling or recrossing. Every method takes RPBE's prefactors, which treat the adatom alone, on a held slab, as a quantum harmonic oscillator. The prefactors haven't been checked against measurements, and an error of 0.1 eV in a barrier changes a rate 49-fold at 25 °C and 5.6-fold at 400 °C.", "hopping, in the easiest direction": {"prefactor": "2.6e12, 2.6e12, 2.6e12, 2.6e12 (from vibrations of 3.3, 3.3 and 6.6 THz at the site, and 4.2 and 6.5 THz across the saddle)", "RPBE": "1.4e10, 4.0e10, 1.3e11, 2.6e11", "r²SCAN+rVV10": "1.9e11, 3.2e11, 5.8e11, 8.1e11"}}, "routes_in_RPBE": {"barrier for hopping, in the easiest direction": "Routes of this height span the whole plane. On the corrected potential one of them has 2 moves, of 1.5 and 1.5 Å, and advances by (-2.6, 0.0) Å."}, "sites_and_saddles_in_RPBE": {"lowest site": {"place": "an hcp hollow (above an atom of the second layer)", "nearest_neighbours_A": "3 Co at 2.28", "height_over_the_clean_slab's_outermost_atom_A": 1.72, "most_displaced_atom_of_the_slab": "Co, by 0.06 Å", "adatom's_Bader_charge_e": 0.04, "adatom's_Hirshfeld_moment_muB_along_the_top_layer's": 2.17, "change_in_the_work_function_eV": -0.42, "atoms_around_the_adatom_A": "Co 0.00 0.00 0.00; Co -1.33 -0.77 -1.69; Co 1.33 -0.76 -1.69; Co 0.00 1.53 -1.69; Co 0.00 -2.94 -1.70; Co -2.54 1.47 -1.70; Co 2.55 1.47 -1.70; Co 0.00 0.00 -3.65"}, "saddle of the hop": {"energy_over_the_lowest_site_eV": 0.135, "place": "a bridge", "nearest_neighbours_A": "2 Co at 2.23, 1 Co at 2.58", "height_over_the_clean_slab's_outermost_atom_A": 1.73, "most_displaced_atom_of_the_slab": "Co, by 0.11 Å", "adatom's_Bader_charge_e": 0.04, "adatom's_Hirshfeld_moment_muB_along_the_top_layer's": 2.18, "change_in_the_work_function_eV": -0.43, "adatom's_rough_share_of_the_motion_along_the_path": 0.95, "atoms_around_the_adatom_A": "Co 0.00 0.00 0.00; Co -0.54 -1.28 -1.75; Co 0.84 1.11 -1.75; Co -1.73 1.00 -1.63; Co 2.01 -1.16 -1.66; Co -3.06 -1.19 -1.73; Co -0.50 3.24 -1.73; Co 0.78 -0.45 -3.67; Co 0.78 -3.41 -1.73; Co 3.34 1.03 -1.73; Co -1.78 -0.44 -3.68; Co -0.51 1.76 -3.68"}, "other site 1": {"energy_over_the_lowest_site_eV": 0.101, "place": "an fcc hollow (above no atom of the second layer)", "nearest_neighbours_A": "3 Co at 2.30", "height_over_the_clean_slab's_outermost_atom_A": 1.76, "most_displaced_atom_of_the_slab": "Co, by 0.05 Å", "adatom's_Bader_charge_e": 0.04, "adatom's_Hirshfeld_moment_muB_along_the_top_layer's": 2.18, "change_in_the_work_function_eV": -0.45, "atoms_around_the_adatom_A": "Co 0.00 0.00 0.00; Co 1.31 0.76 -1.73; Co 0.00 -1.52 -1.73; Co -1.32 0.76 -1.73; Co 2.54 -1.47 -1.74; Co -2.55 -1.47 -1.74; Co 0.00 2.94 -1.74; Co 1.28 -0.74 -3.70; Co 0.00 1.48 -3.70; Co -1.28 -0.74 -3.70"}}, "in_the_other_searches": {"r²SCAN+rVV10": {"lowest site": {"place": "an fcc hollow (above no atom of the second layer)", "nearest_neighbours_A": "3 Co at 2.28", "size_of_the_adatom's_moment_muB": 2.31}, "saddle of the easiest hop": {"place": "a bridge", "nearest_neighbours_A": "2 Co at 2.20, 1 Co at 2.56", "size_of_the_adatom's_moment_muB": 2.33}}}, "clean_surface": {"work_function_eV": {"RPBE": 4.68, "r²SCAN+rVV10": 5.02}, "top_layer's_d_band_centre_from_the_Fermi_level_eV": {"RPBE": {"Co": -1.34}}, "largest_Hirshfeld_moment_of_an_atom_muB": {"RPBE": 1.81, "r²SCAN+rVV10": 1.88}}, "free_atom": {"moment_muB": {"RPBE": 3.0, "r²SCAN+rVV10": 3.0}}, "run_times": ["r²SCAN+rVV10 relaxation of a bulk metal in the DFT code (2 atoms): 14 s on 8 vCPUs (AMD EPYC).", "r²SCAN+rVV10 relaxation of a clean slab (64 atoms): 368 s on 16 vCPUs (AMD EPYC).", "RPBE relaxation of a bulk metal in the DFT code (2 atoms): 13 s on 8 vCPUs (AMD EPYC).", "RPBE relaxation of a clean slab, 2 runs (64 atoms): 44 to 625 s each on 16 vCPUs (AMD EPYC, Intel Xeon).", "search for sites and paths on the learned potential PET-OMat-S v1.0.0 (65 atoms): 128 s on 8 vCPUs (AMD EPYC).", "RPBE single points that steer the search in the DFT code, 3 runs (65 atoms): 34 to 196 s each on 16 vCPUs (AMD EPYC, Intel Xeon, Intel Xeon Platinum 8488C).", "search for sites and paths on the learned potential PET-OMat-S v1.0.0, corrected to the DFT points so far, 4 runs (65 atoms): 88 to 189 s each on 8 vCPUs (AMD EPYC).", "RPBE points that settle a minimum, and its search for lower states, in the DFT code, 2 runs (65 atoms): 156 to 249 s each on 16 vCPUs (AMD EPYC, Intel Xeon).", "RPBE points that settle a saddle, and its search for lower states, in the DFT code (65 atoms): 251 s on 16 vCPUs (AMD EPYC).", "RPBE single point of a clean slab, with the search for lower states, in the DFT code (64 atoms): 212 s on 16 vCPUs (Intel Xeon).", "RPBE states of a free atom in the DFT code (1 atoms): 30 s on 8 vCPUs (AMD EPYC).", "RPBE single points for the adatom's vibrations in the DFT code, 2 runs (65 atoms): 257 to 275 s each on 16 vCPUs (AMD EPYC, Intel Xeon 6975P-C).", "r²SCAN+rVV10 single point of a clean slab, with the search for lower states, in the DFT code (64 atoms): 313 s on 16 vCPUs (AMD EPYC).", "r²SCAN+rVV10 states of a free atom in the DFT code (1 atoms): 152 s on 8 vCPUs (AMD EPYC).", "r²SCAN+rVV10 points that settle a minimum, and its search for lower states, in the DFT code, 2 runs (65 atoms): 639 to 1,191 s each on 16 vCPUs (Intel Xeon, Intel Xeon 6975P-C).", "r²SCAN+rVV10 points that settle a saddle, and its search for lower states, in the DFT code (65 atoms): 1,101 s on 16 vCPUs (Intel Xeon 6975P-C).", "r²SCAN+rVV10 single points that steer the search in the DFT code (65 atoms): 238 s on 16 vCPUs (Intel Xeon Platinum 8259CL)."]}